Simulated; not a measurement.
{"formula": "Sr2CuAgSb2", "space_group": "P-6m2", "property": "Mössbauer parameters", "of": {"nucleus": "121Sb"}, "method": {"name": "r²SCAN+rVV10", "program": "dft", "known_error": "In our tests its isomer shifts missed 16 measured ones by 0.5 mm/s on average, and its quadrupole couplings missed 83 measured ones of various elements, three of them Sb's, by 10% in the median."}, "notes": ["The parameters are for atoms at rest. Velocities are for the γ ray of 37.13 keV. The coupling is eQVzz, for the ground level's tabulated quadrupole moment Q of −543 mb (Stone, IAEA, INDC(NDS)-0833, 2021). A site's number counts its element's sites in the structure's order.", "The isomer shift is against InSb, from the density at the nucleus by a straight line that is fitted to the measured shifts of 16 sites. In our tests that line put InSb itself at +0.47 mm/s, and not at zero. How well it ranks similar crystals hasn't been tested.", "Spin–orbit coupling is left out, which can move the gradients at and beside Sb. In our tests it moved some heavy elements' by next to nothing, and Bi's in Bi₂Se₃ by over half.", "The remaining notes are on the crystal's structure and ground state.", "With spin–orbit coupling a gap in r²SCAN+rVV10 is usually too narrow, so it needn't be nearer the real one than the gap without."], "caution": "The crystal's structure or ground state is in some doubt; see the notes after the results.", "structure": {"cell": {"a": 4.641, "c": 8.671}, "sites": [["Sr", "2g", 0, 0, 0.248], ["Cu", "1c", "1/3", "2/3", 0], ["Ag", "1f", "2/3", "1/3", 0.5], ["Sb", "1d", "1/3", "2/3", 0.5], ["Sb", "1e", "2/3", "1/3", 0]], "relaxed_in": "r²SCAN+rVV10", "starting_structure": "a calculated one from the Open Quantum Materials Database"}, "values": {"sites": {"Sb1": {"isomer_shift_mm_per_s": 1.85, "quadrupole_coupling_mm_per_s": 3.6, "Vzz_1e21_V_per_m2": -8.2, "asymmetry": 0, "Vzz_axis": "along c"}, "Sb2": {"isomer_shift_mm_per_s": 1.81, "quadrupole_coupling_mm_per_s": 5.24, "Vzz_1e21_V_per_m2": -11.9, "asymmetry": 0, "Vzz_axis": "along c"}}, "mean_isomer_shift_mm_per_s": 1.83}, "ground_state": {"method": "r²SCAN+rVV10", "program": "dft", "energy_above_hull_meV_per_atom": 21, "magnetic_order": "none"}, "notes_on_the_results": {"notes": ["By Löwdin's projections, Sb1's valence shell holds 1.50 s and 4.11 p electrons, of which the p orbital along the axis of Vzz holds 1.45 electrons, and the two across it 1.33 each on average; Sb2's valence shell holds 1.50 s and 4.10 p electrons, of which the p orbital along the axis of Vzz holds 1.45 electrons, and the two across it 1.32 each on average. These counts move charge from anions to cations, so they compare only between sites with like neighbours, and to about 0.03 electron. In our tests an imbalance of under 0.2 electron followed the gradient poorly. In a few test crystals an s electron was worth about −19 mm/s of shift, and a p electron +1.", "The remaining notes are on the crystal's structure and ground state.", "The crystal's relaxation began in space group P3m1 with 6 atoms in the primitive cell, and ended within 0.03 Å of the higher symmetry of space group P-6m2.", "In r²SCAN+rVV10, a gap as narrow as this crystal's is often half the real one, or less."]}, "run_times": {"this_property": ["r²SCAN+rVV10 single point with electric field gradients (6 atoms, 288 k-points): 21 s on 4 vCPUs (AMD EPYC).", "r²SCAN+rVV10 single point (6 atoms, 288 k-points): 23 s on 4 vCPUs (AMD EPYC).", "Together these used 2.9 vCPU-minutes."]}}